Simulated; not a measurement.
{"formula": "SrY2Si3O10", "space_group": "P-1", "property": "phonon spectrum", "method": {"name": "harmonic phonons by finite displacements in r²SCAN", "program": "The DFT code for the forces and phonopy 4.13 for the interpolation, with our own scripts for the force constants and sums", "known_error": "In our tests of r²SCAN on insulators without moments, the highest optical frequency at Γ, without any longitudinal shift, was typically 1.3% from the measured one (91 crystals) and the entropy at 298 K 1.2% (62), with nine in ten within about 6 and 4%, but one soft polar mode was 30% too low."}, "notes": ["The force constants are from frozen waves at 8 distinct wavevectors, on a superlattice that is at least 13 Å across.", "The LO–TO splitting is from Born charges and ε∞ found by perturbation theory with r²SCAN.", "The optical frequencies at Γ are without the shift of the longitudinal modes.", "The sums over the modes are given whether or not the crystal survives to each temperature, and leave out anharmonicity and thermal expansion.", "An instability between the calculated wavevectors could be missed, as could a weak one to a uniform strain.", "The Debye temperature is that of a Debye spectrum with the same mean frequency, and can lie far from the usual one, which rests on the sound waves.", "The dispersion's lines are in the reciprocal axes of the conventional cell, and run from Γ up to the wave that doubles the primitive cell. A point with * is interpolated, which is least sure for the lowest branches, and can make a real mode imaginary. At ζ = 0 the longitudinal modes have their shift for that direction. Only the lowest and the highest modes are listed, and … stands for the rest.", "Wavevectors q are in the reciprocal axes of the conventional cell.", "The remaining notes are on the crystal's structure and ground state.", "The gap in r²SCAN is typically 20 to 30% too narrow, by our tests."], "values": {"has_imaginary_modes": false, "highest_frequency_cm-1": 1093, "optical_frequencies_at_gamma_cm-1": [59, 76, 77, 94, 102, 104, 114, 123, 124, 131, 140, 142, 148, 150, 164, 180, 181, 186, 189, 193, 194, 202, 208, 212, 213, 217, 218, 221, 225, 240, 242, 253, 258, 273, 276, 286, 296, 297, 299, 303, 306, 339, 346, 349, 363, 368, 378, 392, 396, 404, 412, 427, 432, 445, 447, 469, 470, 481, 486, 501, 511, 512, 514, 533, 538, 539, 554, 558, 563, 671, 672, 700, 705, 826, 853, 869, 871, 886, 888, 913, 930, 934, 941, 956, 968, 985, 995, 1001, 1002, 1014, 1024, 1026, 1043], "highest_longitudinal_frequency_at_gamma_cm-1": 1093, "frequencies_at_zone_boundary_cm-1": {"q = (0, 0, 1/2)": [48, 51, 54, 60, 80, 84, 89, 106, 111, 114, 117, 132, 136, 143, 145, 149, 158, 169, 171, 175, 179, 183, 187, 197, 199, 210, 210, 213, 215, 219, 227, 230, 246, 246, 251, 255, 275, 282, 285, 297, 300, 306, 310, 312, 339, 345, 347, 360, 366, 377, 388, 402, 409, 410, 422, 439, 445, 449, 474, 484, 486, 493, 506, 510, 520, 528, 533, 539, 546, 549, 571, 576, 666, 678, 702, 706, 826, 854, 868, 878, 900, 907, 917, 917, 938, 939, 958, 967, 986, 1002, 1004, 1013, 1015, 1022, 1040, 1079], "q = (0, 1/2, 1/2)": [51, 77, 87, 88, 97, 100, 102, 111, 111, 121, 132, 138, 147, 150, 155, 156, 162, 164, 165, 176, 185, 189, 189, 195, 202, 203, 206, 206, 212, 231, 232, 238, 241, 242, 252, 272, 278, 280, 290, 291, 293, 304, 321, 322, 342, 352, 355, 361, 365, 379, 384, 396, 404, 412, 416, 436, 439, 463, 467, 476, 479, 487, 497, 511, 512, 522, 528, 533, 541, 546, 564, 567, 678, 682, 702, 703, 841, 862, 862, 865, 898, 907, 916, 924, 950, 954, 966, 975, 988, 1002, 1003, 1012, 1015, 1025, 1045, 1049], "q = (0, 1/2, 0)": [54, 59, 80, 83, 91, 96, 105, 114, 116, 126, 126, 130, 137, 152, 153, 154, 159, 161, 180, 180, 188, 190, 195, 200, 201, 204, 208, 210, 218, 221, 229, 229, 238, 246, 258, 267, 277, 278, 290, 296, 298, 303, 306, 309, 340, 340, 363, 364, 375, 380, 384, 395, 400, 426, 428, 433, 443, 456, 471, 480, 487, 491, 495, 506, 514, 517, 535, 538, 542, 545, 550, 561, 674, 679, 702, 708, 843, 862, 868, 872, 886, 887, 923, 936, 946, 958, 963, 982, 994, 998, 1006, 1009, 1012, 1029, 1029, 1053], "q = (1/2, 0, 0)": [57, 66, 68, 72, 87, 88, 104, 114, 115, 126, 134, 135, 140, 153, 158, 160, 168, 171, 172, 180, 182, 190, 193, 200, 200, 205, 213, 214, 220, 222, 230, 234, 243, 245, 250, 270, 277, 284, 289, 295, 298, 305, 306, 308, 339, 345, 362, 367, 368, 378, 390, 394, 409, 415, 420, 426, 448, 455, 466, 469, 479, 482, 503, 510, 512, 521, 526, 532, 541, 550, 562, 566, 667, 674, 704, 708, 834, 844, 868, 872, 882, 886, 926, 932, 938, 944, 968, 969, 989, 1003, 1004, 1007, 1031, 1033, 1039, 1090], "q = (1/2, 0, 1/2)": [59, 69, 82, 87, 97, 98, 109, 114, 115, 127, 132, 137, 141, 148, 154, 157, 162, 167, 173, 181, 182, 186, 188, 195, 196, 207, 212, 215, 220, 229, 231, 240, 242, 249, 259, 259, 273, 275, 284, 295, 299, 302, 314, 317, 341, 348, 352, 363, 378, 378, 387, 393, 402, 404, 422, 437, 437, 457, 465, 473, 487, 490, 499, 503, 521, 522, 527, 535, 547, 553, 556, 567, 664, 672, 706, 711, 833, 846, 869, 869, 894, 902, 909, 920, 935, 950, 968, 969, 994, 997, 1006, 1012, 1014, 1034, 1045, 1091], "q = (1/2, 1/2, 1/2)": [80, 93, 94, 105, 109, 110, 121, 126, 128, 136, 140, 145, 146, 149, 154, 160, 162, 171, 178, 180, 183, 184, 191, 196, 206, 208, 208, 219, 223, 228, 232, 235, 246, 251, 259, 261, 277, 278, 289, 290, 297, 309, 318, 334, 344, 345, 348, 360, 369, 377, 381, 397, 399, 404, 428, 438, 445, 447, 468, 478, 480, 484, 490, 499, 516, 521, 525, 532, 537, 543, 558, 564, 675, 680, 705, 707, 840, 853, 864, 864, 901, 901, 914, 918, 938, 948, 962, 975, 995, 1004, 1006, 1022, 1027, 1032, 1053, 1058], "q = (1/2, 1/2, 0)": [83, 84, 92, 97, 112, 116, 120, 123, 124, 128, 143, 149, 149, 154, 156, 161, 163, 167, 173, 174, 183, 186, 189, 190, 201, 202, 213, 213, 222, 232, 235, 235, 244, 248, 254, 266, 281, 281, 286, 293, 304, 310, 312, 329, 334, 347, 360, 361, 368, 373, 381, 390, 407, 416, 423, 434, 450, 456, 466, 475, 485, 486, 496, 507, 510, 521, 528, 534, 542, 543, 548, 548, 667, 679, 705, 708, 841, 855, 866, 869, 882, 888, 925, 931, 945, 946, 961, 974, 1000, 1002, 1013, 1019, 1027, 1039, 1041, 1054]}, "dispersion_cm-1": {"(ζ, 0, 0)": {"ζ = 0": [0, 0, 0, 59, 76, 77, 94, 102, 103, 114, 124, 124, 131, 140, 143, 148, 151, "…", 1012, 1014, 1026, 1043, 1092], "ζ = 1/4*": [34, 37, 70, 74, 81, 92, 96, 105, 114, 118, 125, 132, 132, 140, 147, "…", 1009, 1022, 1032, 1040, 1091], "ζ = 1/2": [57, 66, 68, 72, 87, 88, 104, 114, 115, 126, 134, 135, 140, 153, 158, "…", 1007, 1031, 1033, 1039, 1090]}, "(0, ζ, 0)": {"ζ = 0": [0, 0, 0, 59, 76, 79, 94, 103, 103, 114, 124, 127, 131, 140, 142, 148, 152, 164, "…", 1014, 1021, 1026, 1042, 1053], "ζ = 1/4*": [32, 41, 71, 81, 84, 89, 99, 102, 114, 121, 125, 128, 133, 141, 147, "…", 1011, 1018, 1025, 1038, 1053], "ζ = 1/2": [54, 59, 80, 83, 91, 96, 105, 114, 116, 125, 126, 130, 137, 152, 153, "…", 1009, 1012, 1029, 1029, 1053]}, "(0, 0, ζ)": {"ζ = 0": [0, 0, 0, 59, 76, 79, 94, 103, 104, 116, 124, 131, 138, 140, 142, 148, 152, "…", 1014, 1023, 1026, 1031, 1081], "ζ = 1/4*": [27, 29, 58, 64, 74, 81, 90, 95, 106, 112, 127, 129, 138, 142, 143, "…", 1013, 1020, 1022, 1036, 1080], "ζ = 1/2": [48, 51, 54, 60, 80, 84, 89, 106, 111, 114, 117, 132, 136, 143, 145, "…", 1013, 1015, 1022, 1040, 1079]}}, "density_of_states": {"bin_width_cm-1": 100, "percent_of_modes": [6, 20, 17, 12, 11, 10, 2, 2, 6, 8, 7]}, "mean_frequency_cm-1": 447, "mean_frequency_by_element_cm-1": {"Sr": 137, "Y": 186, "Si": 592, "O": 487}, "debye_temperature_of_the_mean_frequency_K": 858, "widest_gap_cm-1": 115, "branch_groups": [{"branches": 72, "range_cm-1": [0, 578], "kinetic_energy_percent": {"O": 62, "Y": 17, "Si": 13}}, {"branches": 2, "range_cm-1": [664, 684], "kinetic_energy_percent": {"O": 60, "Si": 39}}, {"branches": 2, "range_cm-1": [700, 711], "kinetic_energy_percent": {"Si": 61, "O": 38}}, {"branches": 20, "range_cm-1": [826, 1093], "kinetic_energy_percent": {"O": 68, "Si": 32}}], "zero_point_energy_meV_per_atom": 83.1, "vibrational_free_energy_meV_per_atom": {"50 K": 83, "100 K": 82, "200 K": 74, "298 K": 59, "600 K": -18, "1000 K": -174}, "vibrational_entropy_J_per_K_mol_atoms": {"50 K": 1.0, "100 K": 4.2, "200 K": 11.2, "298 K": 17.3, "600 K": 31.1, "1000 K": 42.9}, "isochoric_heat_capacity_J_per_K_mol_atoms": {"50 K": 2.5, "100 K": 7.0, "200 K": 13.4, "298 K": 17.1, "600 K": 22.0, "1000 K": 23.8}, "isochoric_specific_heat_at_298_K_J_per_g_K": 0.537, "mean_on_site_force_constant_N_per_m": {"Sr": 118, "Y": 232, "Si": 741, "O": 301}, "rms_displacement_along_one_axis_at_298_K_Å": {"Sr": 0.087, "Y": 0.072, "Si": 0.067, "O": 0.09}, "rms_displacement_along_one_axis_at_0_K_Å": {"Sr": 0.041, "Y": 0.036, "Si": 0.041, "O": 0.057}, "rms_displacement_by_axis_at_298_K_Å": {"Sr": {"a": 0.083, "b": 0.086, "c": 0.084}, "Y": {"a": 0.072, "b": 0.072, "c": 0.072}, "Si": {"a": 0.067, "b": 0.068, "c": 0.066}, "O": {"a": 0.089, "b": 0.09, "c": 0.09}}}, "structure": {"cell": {"a": 6.763, "b": 6.901, "c": 9.281, "alpha": 72.31, "beta": 86.39, "gamma": 88.05}, "sites": [["Sr", "2i", 0.0977, 0.4057, 0.3179], ["Y", "2i", 0.3406, 0.237, 0.6903], ["Y", "2i", 0.3609, 0.7458, 0.9927], ["Si", "2i", 0.1651, 0.8583, 0.3319], ["Si", "2i", 0.1726, 0.2272, 0.0412], ["Si", "2i", 0.3791, 0.755, 0.6273], ["O", "2i", 0.0303, 0.2781, 0.618], ["O", "2i", 0.0329, 0.7088, 0.0371], ["O", "2i", 0.1153, 0.0855, 0.2195], ["O", "2i", 0.2397, 0.8859, 0.4883], ["O", "2i", 0.2698, 0.5445, 0.7169], ["O", "2i", 0.3184, 0.3994, 0.0656], ["O", "2i", 0.3226, 0.1029, 0.9546], ["O", "2i", 0.3308, 0.7427, 0.2506], ["O", "2i", 0.3862, 0.8945, 0.7404], ["O", "2i", 0.4116, 0.2929, 0.4482]], "relaxed_in": "r²SCAN", "starting_structure": "a measured one from the Crystallography Open Database"}, "ground_state": {"method": "r²SCAN", "program": "dft", "energy_above_hull_meV_per_atom": 0, "magnetic_order": "none"}, "notes_on_the_results": {"notes": ["The zone's boundary is listed only where a wave doubles the cell. The softest mode there has 39% of its kinetic energy on Y, 27% on O, 22% on Sr and 12% on Si, and moves the atoms mostly along b."]}, "run_times": {"this_property": ["r²SCAN single point, 433 runs: from 9 s (32 atoms, 32 k-points) to 45 s (64 atoms, 16 k-points) on 16 vCPUs (AMD EPYC), summing to 2.9 h.", "r²SCAN DFPT permittivity and Born charges with their ground state (32 atoms, 24 k-points, further k-points of its own for the field's response): 33 s on 16 vCPUs (AMD EPYC).", "phonopy, phonon spectrum and thermal properties from given force constants (32 atoms): 17 s on 4 vCPUs (AMD EPYC).", "phonopy, phonon density of states from given force constants (32 atoms): 7 s on 4 vCPUs (AMD EPYC).", "phonopy, phonon dispersion from given force constants (32 atoms): 3 s on 4 vCPUs (AMD EPYC).", "Together these used 47 vCPU-hours."]}}